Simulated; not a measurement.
{"formula": "K2Pb3Br8", "space_group": "C2/m", "property": "effective masses", "method": {"name": "r²SCAN+rVV10 without spin–orbit coupling or phonons, as the bare bands' conductivity masses, averaged over each edge's carriers at 300 K", "program": "The DFT code and BoltzTraP2 26.3.1", "known_error": "Without spin–orbit coupling, masses in compounds of Tl, Pb, Bi, Po or At can be far off, and in our tests on two lead chalcogenides were about four times the measured ones or more."}, "notes": ["A carrier's mass is the harmonic mean over directions.", "The distance to the next band is the least at one k-point, among the states within 0.1 eV of the edge.", "Spin–orbit coupling on its heavy atoms can change the masses markedly.", "Coordinates of k are in the reciprocal axes of the conventional cell.", "The remaining notes are on the crystal's structure and ground state.", "Without spin–orbit coupling, the gap in r²SCAN+rVV10 of a halide of Tl or Pb is typically about 10% too narrow.", "With spin–orbit coupling a gap in r²SCAN+rVV10 is usually too narrow, so it needn't be nearer the real one than the gap without."], "structure": {"cell": {"a": 16.029, "b": 8.781, "c": 7.53, "beta": 108.56}, "sites": [["K", "4i", 0.2636, 0, 0.8378], ["Pb", "2a", 0, 0, 0], ["Pb", "4h", 0, 0.2603, 0.5], ["Br", "4i", 0.1145, 0, 0.4097], ["Br", "4i", 0.3818, 0, 0.557], ["Br", "8j", 0.115, 0.2363, 0.904]], "relaxed_in": "r²SCAN+rVV10", "starting_structure": "a calculated one from the Open Quantum Materials Database"}, "values": {"electron_mass_mₑ": 0.55, "electron_masses_by_direction_mₑ": {"along b": 0.34, "at 3° from c": 0.57, "at 3° from the normal to the bc plane": 1.3}, "electron_density_of_states_mass_mₑ": 0.61, "effective_density_of_conduction_states_at_300_K_per_cm3": 1.2e+19, "conduction_bottom_at": "zone-boundary point k = (1, 0, 0)", "distance_to_the_next_conduction_band_eV": 0.69, "hole_mass_mₑ": 2.7, "hole_masses_by_direction_mₑ": {"at 6° from a": 2.2, "along b": 2.5, "at 6° from the normal to the ab plane": 4.2}, "hole_density_of_states_mass_mₑ": 4.1, "effective_density_of_valence_states_at_300_K_per_cm3": 2.1e+20, "valence_top_at": "near k = (0, 0.5, 0)", "distance_to_the_next_valence_band_eV": 0.01}, "ground_state": {"method": "r²SCAN+rVV10", "program": "dft", "energy_above_hull_meV_per_atom": 51, "magnetic_order": "none"}, "run_times": {"this_property": ["r²SCAN+rVV10 single point with band energies, 6 runs (13 atoms, 24 k-points): from 4 s (bands at 14 k-points) to 32 s (bands at 320 k-points) on 16 vCPUs, summing to 95 s.", "r²SCAN+rVV10 single point with band energies (13 atoms, 24 k-points, bands at 1 k-point): 16 s on 4 vCPUs (Intel Xeon).", "BoltzTraP2, band interpolation and Boltzmann transport (13 atoms, 4 bands, 542 irreducible k-points): 14 s on 4 vCPUs (AMD EPYC).", "Together these used 27 vCPU-minutes."]}}